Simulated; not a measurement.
{"material": "amorphous Sn₀.₈Zr₀.₂O₂ on monolayer MoSe₂", "family": "amorphous insulators on monolayer channels", "design": {"channel": "MoSe2", "host": "Sn", "guest": "Zr", "share": 0.2, "nitrogen": 0}, "what": "one periodic stack of amorphous Sn₀.₈Zr₀.₂O₂ and monolayer MoSe₂, with two interfaces", "formula": "Mo12Sn36Zr9H8O94Se24", "method": "A stack is periodic, with one perfect trigonal prismatic sheet of 12 formula units between the two faces of a film of the insulator. The film was melted and quenched alone by the learned potential PET-MAD, with every mass set to 25 u, and four hydrogens on each face, which extra anions balance (two H₂O in an oxide). Restraints kept it within 21 Å, the anions apart, and each hydrogen on an anion near its face. That potential, with D3's dispersion, laid the sheet on the film and set the stack's height. Then r²SCAN+rVV10 relaxed its atoms for up to about eight steps at Γ, and r²SCAN at one other k-point lined up the sheet and the film's middle by the potentials at their atoms. The insulator's edges are medians over 6 cells of the glass alone, which PET-MAD quenched and r²SCAN relaxed. They are from PBE0 with 1/ε∞ of exact exchange, in one snapshot of PET-MAD's zero-point and 300 K vibrations. The sheet is cut from the 2H crystal, as r²SCAN+rVV10 relaxes that. Its edges are the free sheet's in HSE06, each moved as spin–orbit coupling moves r²SCAN's. The code is our DFT code, but for the crystal, the spin–orbit shifts and the glass's ε∞, which are VASP's.", "check_against_measurements": {"summary": "This method failed its check, against 20 barriers for holes by photoemission on MoS₂ and WS₂ of one or more layers. A change of insulator was 1.31 eV off (root mean square), where 0.5 was allowed and predicting no change gives 1.28. The values were 1.0 eV off, and the worst, one each of TiO₂ and ZnO, 2.5 eV. Three changes of channel on silica were 0.95 eV off, against 0.57. Six conduction edges by internal photoemission were from 0.4 eV too low to 1.4 eV too high. These figures are from before hydrogen was tethered to the anions in the melt. The channel's gap, which the barrier for electrons subtracts, is unchecked, as are the density, the permittivity and the bonds.", "properties": {}}, "caveats": ["The barriers rest on the dipoles of the film's faces, which the potential and the assumed amount of hydrogen set, and the standard errors leave that out. The potential feels no long-range field, and nothing keeps a film unpolarised. So a stack's barriers are for the film's middle, between faces whose own can differ by 2 eV. An insulator that is grown on a sheet may meet it quite differently, and its screening of the sheet's gap isn't included.", "A stack has a gap if r²SCAN gives it over 0.3 eV at its one k-point. The others are averaged in, and the mean is unsound if they are the majority.", "By our own rule, a cell is partly crystallised if its cations' strongest Bragg peak is over half a perfect crystal's. Glassy ones have 0.15 to 0.4 of it, and some lie between.", "The hybrid's gaps of these glasses can miss those of real films by about 2 eV either way. Silica's is 9.9 eV against a measured 8.9 (Afanas'ev and Stesmans, 2000).", "The quick quench leaves defects in some films, such as molecules of water, or silicon with under four anions."], "this_stack": {"electron_barrier_ev": -0.821, "hole_barrier_ev": 2.506, "r2scan_gap_at_one_k_point_ev": 0.73}, "mean_of_all_stacks": {"electron_barrier_ev": -1.094, "hole_barrier_ev": 2.785, "percent_with_a_gap": 93.75}, "partly_crystallised": false, "strongest_bragg_peak_of_the_cations": 0.2, "closest_pair_across_without_hydrogen": {"atoms": "Se–O", "angstrom": 2.91}, "hydrogens_on_no_anion": 0, "quench_ps": 14.7, "structure_from_learned_potential": {"lattice_angstrom": [[11.46, 0.0, 0.0], [-5.73, 9.924, 0.0], [0.0, 0.0, 26.375]], "sites_fractional": [["Mo", 0.1603, 0.6177, 0.0672], ["Se", 0.8272, 0.285, 0.0048], ["Se", 0.8267, 0.2845, 0.1306], ["Mo", 0.3274, 0.9518, 0.0666], ["Se", 0.9928, 0.6168, 0.0043], ["Se", 0.9937, 0.6185, 0.1298], ["Mo", 0.1605, 0.1193, 0.0669], ["Se", 0.8269, 0.7853, 0.0047], ["Se", 0.8266, 0.7839, 0.1292], ["Mo", 0.3269, 0.4514, 0.0675], ["Se", 0.9935, 0.119, 0.0045], ["Se", 0.9949, 0.1189, 0.1305], ["Mo", 0.4933, 0.7836, 0.0674], ["Se", 0.1603, 0.4513, 0.0047], ["Se", 0.161, 0.4524, 0.1303], ["Mo", 0.4919, 0.2833, 0.0682], ["Se", 0.1605, 0.9518, 0.0037], ["Se", 0.1599, 0.952, 0.1282], ["Mo", 0.6595, 0.6173, 0.0671], ["Se", 0.3275, 0.2855, 0.0045], ["Se", 0.3254, 0.2845, 0.1305], ["Mo", 0.828, 0.952, 0.0678], ["Se", 0.4935, 0.6177, 0.004], ["Se", 0.4943, 0.6178, 0.1301], ["Mo", 0.6606, 0.1183, 0.0673], ["Se", 0.327, 0.7843, 0.004], ["Se", 0.3271, 0.7854, 0.1296], ["Mo", 0.8266, 0.4506, 0.0679], ["Se", 0.4944, 0.1188, 0.0043], ["Se", 0.4937, 0.1174, 0.1299], ["Mo", 0.9933, 0.7843, 0.0666], ["Se", 0.6581, 0.448, 0.0064], ["Se", 0.6593, 0.4516, 0.1306], ["Mo", 0.9942, 0.2854, 0.0677], ["Se", 0.6609, 0.9505, 0.0055], ["Se", 0.6601, 0.9513, 0.1303], ["O", 0.1535, 0.5081, 0.6023], ["Zr", 0.2943, 0.4574, 0.6166], ["O", 0.5846, 0.7631, 0.5549], ["O", 0.0668, 0.8938, 0.4674], ["Sn", 0.5277, 0.1869, 0.7425], ["O", 0.625, 0.5944, 0.2534], ["Zr", 0.1086, 0.5539, 0.5381], ["O", 0.6521, 0.0677, 0.9074], ["O", 0.6625, 0.0476, 0.488], ["O", 0.2256, 0.4615, 0.6987], ["O", 0.2681, 0.9782, 0.6527], ["O", 0.9822, 0.7919, 0.2235], ["O", 0.3994, 0.4672, 0.7778], ["Sn", 0.1628, 0.939, 0.2632], ["Zr", 0.681, 0.1112, 0.3168], ["Sn", 0.818, 0.7375, 0.8639], ["O", 0.5208, 0.2907, 0.5122], ["O", 0.3698, 0.0442, 0.4672], ["Sn", 0.1177, 0.8728, 0.8352], ["O", 0.1356, 0.7168, 0.4859], ["O", 0.8897, 0.0399, 0.4793], ["O", 0.1752, 0.3279, 0.351], ["Sn", 0.9951, 0.0512, 0.7862], ["O", 0.3676, 0.473, 0.5405], ["O", 0.7259, 0.996, 0.3764], ["O", 0.8038, 0.9857, 0.5857], ["O", 0.1467, 0.7788, 0.5766], ["O", 0.4043, 0.3479, 0.2941], ["O", 0.7919, 0.4821, 0.2634], ["Sn", 0.3627, 0.6576, 0.7092], ["Sn", 0.3637, 0.8495, 0.8145], ["Sn", 0.2101, 0.9201, 0.5201], ["Sn", 0.9483, 0.1331, 0.643], ["Sn", 0.2252, 0.3127, 0.7395], ["Sn", 0.7153, 0.4012, 0.5428], ["O", 0.3895, 0.9806, 0.5563], ["O", 0.6189, 0.2423, 0.2808], ["O", 0.3341, 0.0156, 0.226], ["O", 0.2953, 0.9257, 0.8671], ["Sn", 0.1967, 0.8745, 0.7189], ["O", 0.5027, 0.2607, 0.3925], ["Sn", 0.983, 0.3448, 0.3476], ["O", 0.7336, 0.3053, 0.4726], ["O", 0.491, 0.4883, 0.8679], ["O", 0.3392, 0.6703, 0.7842], ["O", 0.2836, 0.0644, 0.3287], ["O", 0.2089, 0.4509, 0.8723], ["O", 0.406, 0.6872, 0.6324], ["Sn", 0.3803, 0.5726, 0.8407], ["O", 0.3261, 0.712, 0.5446], ["O", 0.635, 0.7722, 0.4592], ["O", 0.813, 0.0405, 0.8114], ["O", 0.7923, 0.3149, 0.3647], ["Zr", 0.9251, 0.6839, 0.4822], ["O", 0.1145, 0.4866, 0.393], ["O", 0.7214, 0.5395, 0.4554], ["O", 0.7146, 0.638, 0.8027], ["Sn", 0.6738, 0.1468, 0.6441], ["O", 0.9795, 0.9367, 0.849], ["Sn", 0.2334, 0.4064, 0.4249], ["O", 0.2367, 0.2575, 0.4612], ["Sn", 0.2268, 0.2031, 0.3178], ["O", 0.605, 0.4041, 0.7284], ["O", 0.0645, 0.0407, 0.3723], ["O", 0.762, 0.0045, 0.6743], ["Sn", 0.2575, 0.6511, 0.2833], ["Zr", 0.4365, 0.6652, 0.4995], ["Sn", 0.6981, 0.9753, 0.7463], ["O", 0.3288, 0.7196, 0.3506], ["Sn", 0.5962, 0.7443, 0.2725], ["O", 0.6759, 0.5152, 0.3593], ["O", 0.5819, 0.7155, 0.3505], ["O", 0.2302, 0.8701, 0.3922], ["O", 0.5281, 0.2636, 0.8112], ["Sn", 0.2249, 0.1205, 0.6325], ["O", 0.0304, 0.7995, 0.3158], ["O", 0.1716, 0.7464, 0.2499], ["O", 0.1512, 0.2301, 0.807], ["O", 0.68, 0.4754, 0.6024], ["O", 0.1434, 0.2506, 0.619], ["Zr", 0.5408, 0.4013, 0.6554], ["O", 0.0197, 0.9963, 0.6456], ["O", 0.5851, 0.9166, 0.2917], ["O", 0.1218, 0.0883, 0.2603], ["O", 0.8706, 0.2526, 0.6343], ["O", 0.6719, 0.1366, 0.7254], ["Sn", 0.3428, 0.2843, 0.5249], ["O", 0.9088, 0.5376, 0.5307], ["O", 0.9756, 0.7123, 0.8706], ["Sn", 0.7663, 0.8783, 0.5222], ["O", 0.4524, 0.7612, 0.8704], ["O", 0.383, 0.994, 0.755], ["O", 0.057, 0.5108, 0.2942], ["Sn", 0.6555, 0.9275, 0.8654], ["O", 0.2154, 0.0885, 0.5516], ["O", 0.4584, 0.514, 0.6626], ["O", 0.9957, 0.3528, 0.5155], ["O", 0.438, 0.5371, 0.4319], ["O", 0.1719, 0.7698, 0.7856], ["O", 0.2282, 0.5448, 0.4735], ["Zr", 0.1978, 0.6823, 0.419], ["O", 0.5591, 0.7994, 0.7132], ["O", 0.3825, 0.2995, 0.6019], ["Zr", 0.6239, 0.8253, 0.6316], ["O", 0.0285, 0.1719, 0.7187], ["Sn", 0.5374, 0.1092, 0.5125], ["Sn", 0.5253, 0.8463, 0.3796], ["O", 0.7196, 0.8186, 0.8972], ["O", 0.1222, 0.9717, 0.7672], ["Sn", 0.8975, 0.8264, 0.6858], ["Sn", 0.6941, 0.3819, 0.4085], ["O", 0.5442, 0.2119, 0.6647], ["Sn", 0.6434, 0.6393, 0.4095], ["O", 0.403, 0.6539, 0.2456], ["O", 0.2722, 0.7626, 0.6867], ["Sn", 0.8951, 0.0152, 0.4042], ["Sn", 0.6003, 0.4335, 0.2896], ["O", 0.8438, 0.8972, 0.7455], ["Sn", 0.8509, 0.2053, 0.4804], ["O", 0.9875, 0.6559, 0.4074], ["O", 0.4085, 0.7869, 0.4415], ["Sn", 0.9707, 0.6344, 0.2706], ["O", 0.7827, 0.8635, 0.2448], ["Sn", 0.045, 0.8535, 0.3889], ["O", 0.0067, 0.7467, 0.6975], ["Sn", 0.3824, 0.0637, 0.3916], ["O", 0.5375, 0.9561, 0.6264], ["O", 0.3197, 0.2345, 0.6989], ["O", 0.9528, 0.2211, 0.412], ["O", 0.5645, 0.9524, 0.804], ["O", 0.8472, 0.8098, 0.4036], ["Sn", 0.5653, 0.4512, 0.7979], ["O", 0.717, 0.5803, 0.9131], ["O", 0.6698, 0.2172, 0.5691], ["Zr", 0.3277, 0.8223, 0.6104], ["O", 0.7328, 0.7389, 0.6481], ["O", 0.5238, 0.0247, 0.3702], ["O", 0.8757, 0.1951, 0.2999], ["O", 0.8415, 0.7589, 0.5247], ["H", 0.817, 0.9578, 0.2518], ["H", 0.3477, 0.9426, 0.2156], ["H", 0.9093, 0.8117, 0.2312], ["H", 0.7064, 0.3069, 0.2656], ["H", 0.6199, 0.1152, 0.8866], ["H", 0.5682, 0.5268, 0.8924], ["H", 0.1745, 0.3632, 0.8558], ["H", 0.7592, 0.5259, 0.9107]]}, "structure_after_r2scan": {"lattice_angstrom": [[11.46, 0.0, 0.0], [-5.73, 9.924, 0.0], [0.0, 0.0, 26.375]], "sites_fractional": [["Mo", 0.1517, 0.5852, 0.0729], ["Se", 0.8202, 0.2533, 0.0097], ["Se", 0.8181, 0.2502, 0.1359], ["Mo", 0.3206, 0.919, 0.0709], ["Se", 0.9844, 0.5839, 0.0098], ["Se", 0.9847, 0.5862, 0.136], ["Mo", 0.1522, 0.0861, 0.0717], ["Se", 0.8194, 0.7528, 0.0088], ["Se", 0.816, 0.75, 0.1337], ["Mo", 0.3191, 0.4187, 0.0722], ["Se", 0.985, 0.0861, 0.0089], ["Se", 0.9855, 0.084, 0.1354], ["Mo", 0.4851, 0.7504, 0.0715], ["Se", 0.1516, 0.4187, 0.0096], ["Se", 0.1533, 0.419, 0.1358], ["Mo", 0.4846, 0.2506, 0.0721], ["Se", 0.1518, 0.9185, 0.0083], ["Se", 0.1545, 0.92, 0.133], ["Mo", 0.6512, 0.5844, 0.0713], ["Se", 0.3189, 0.2523, 0.0088], ["Se", 0.3185, 0.2514, 0.1352], ["Mo", 0.819, 0.9185, 0.072], ["Se", 0.4849, 0.5841, 0.008], ["Se", 0.4863, 0.5853, 0.1346], ["Mo", 0.653, 0.0851, 0.0717], ["Se", 0.3176, 0.7498, 0.0085], ["Se", 0.3208, 0.7532, 0.1343], ["Mo", 0.8185, 0.4179, 0.0735], ["Se", 0.4871, 0.0858, 0.0081], ["Se", 0.4874, 0.0852, 0.1339], ["Mo", 0.9848, 0.7518, 0.0721], ["Se", 0.6522, 0.4162, 0.0099], ["Se", 0.6496, 0.418, 0.1354], ["Mo", 0.9858, 0.2519, 0.0729], ["Se", 0.6523, 0.9177, 0.0091], ["Se", 0.6513, 0.9171, 0.1348], ["O", 0.1571, 0.5197, 0.6004], ["Zr", 0.2947, 0.4656, 0.6157], ["O", 0.5865, 0.7728, 0.5542], ["O", 0.0676, 0.9016, 0.4658], ["Sn", 0.5288, 0.1939, 0.7411], ["O", 0.6326, 0.6076, 0.2521], ["Zr", 0.1105, 0.563, 0.5362], ["O", 0.6626, 0.067, 0.9107], ["O", 0.6624, 0.0599, 0.4859], ["O", 0.228, 0.4694, 0.6973], ["O", 0.2689, 0.9857, 0.6516], ["O", 0.9826, 0.8077, 0.2239], ["O", 0.399, 0.4737, 0.7761], ["Sn", 0.1658, 0.9491, 0.2614], ["Zr", 0.6817, 0.1217, 0.3148], ["Sn", 0.8178, 0.7351, 0.8647], ["O", 0.5232, 0.2999, 0.5111], ["O", 0.3714, 0.0537, 0.4665], ["Sn", 0.1173, 0.8751, 0.8344], ["O", 0.1395, 0.7265, 0.4843], ["O", 0.8871, 0.0469, 0.4776], ["O", 0.1775, 0.3374, 0.35], ["Sn", 0.9965, 0.0547, 0.7856], ["O", 0.3689, 0.4812, 0.5396], ["O", 0.7248, 0.0046, 0.3754], ["O", 0.8068, 0.9946, 0.5847], ["O", 0.1494, 0.7883, 0.5749], ["O", 0.4096, 0.3617, 0.2936], ["O", 0.795, 0.4923, 0.2621], ["Sn", 0.3641, 0.666, 0.7081], ["Sn", 0.3671, 0.8575, 0.8136], ["Sn", 0.2118, 0.9294, 0.5183], ["Sn", 0.9496, 0.1398, 0.6421], ["Sn", 0.2249, 0.319, 0.7383], ["Sn", 0.7187, 0.4114, 0.5409], ["O", 0.3912, 0.9924, 0.5559], ["O", 0.6218, 0.2535, 0.279], ["O", 0.3507, 0.0191, 0.2371], ["O", 0.2969, 0.9337, 0.8653], ["Sn", 0.1986, 0.8816, 0.7182], ["O", 0.5072, 0.271, 0.3933], ["Sn", 0.9846, 0.3555, 0.3459], ["O", 0.7411, 0.3207, 0.4709], ["O", 0.4875, 0.4924, 0.8661], ["O", 0.3435, 0.6793, 0.7825], ["O", 0.2828, 0.0774, 0.3297], ["O", 0.2035, 0.4621, 0.8686], ["O", 0.4075, 0.6961, 0.6315], ["Sn", 0.3795, 0.5786, 0.8396], ["O", 0.3296, 0.7227, 0.543], ["O", 0.6379, 0.7765, 0.4598], ["O", 0.8159, 0.0452, 0.8104], ["O", 0.795, 0.3259, 0.3634], ["Zr", 0.9273, 0.6935, 0.4807], ["O", 0.1153, 0.4958, 0.3922], ["O", 0.7236, 0.5502, 0.4542], ["O", 0.7171, 0.641, 0.802], ["Sn", 0.6758, 0.1547, 0.643], ["O", 0.9787, 0.9372, 0.8474], ["Sn", 0.2349, 0.4159, 0.4238], ["O", 0.2397, 0.2682, 0.4603], ["Sn", 0.2312, 0.2166, 0.3154], ["O", 0.605, 0.4122, 0.727], ["O", 0.0606, 0.0466, 0.3702], ["O", 0.7636, 0.0111, 0.6737], ["Sn", 0.2588, 0.6604, 0.2787], ["Zr", 0.4395, 0.6747, 0.498], ["Sn", 0.7002, 0.9833, 0.7459], ["O", 0.3269, 0.7325, 0.3466], ["Sn", 0.6013, 0.7554, 0.2714], ["O", 0.6759, 0.5243, 0.3577], ["O", 0.5813, 0.7237, 0.3495], ["O", 0.2318, 0.8815, 0.3924], ["O", 0.527, 0.2692, 0.8094], ["Sn", 0.2265, 0.128, 0.6311], ["O", 0.0435, 0.8044, 0.3142], ["O", 0.1709, 0.7488, 0.2425], ["O", 0.1515, 0.235, 0.8055], ["O", 0.6809, 0.4837, 0.6004], ["O", 0.1444, 0.2583, 0.6174], ["Zr", 0.5429, 0.4097, 0.6541], ["O", 0.0215, 0.0033, 0.6442], ["O", 0.5843, 0.9238, 0.2915], ["O", 0.1284, 0.1008, 0.258], ["O", 0.8722, 0.2594, 0.6335], ["O", 0.6728, 0.143, 0.7245], ["Sn", 0.3447, 0.2931, 0.5238], ["O", 0.9121, 0.5481, 0.5296], ["O", 0.9776, 0.7139, 0.8701], ["Sn", 0.7686, 0.8857, 0.5215], ["O", 0.453, 0.7664, 0.8692], ["O", 0.3867, 0.0002, 0.7533], ["O", 0.0603, 0.5188, 0.2922], ["Sn", 0.658, 0.93, 0.8655], ["O", 0.2161, 0.0969, 0.5498], ["O", 0.4611, 0.5229, 0.6598], ["O", 0.9986, 0.3615, 0.5136], ["O", 0.4396, 0.5448, 0.4305], ["O", 0.1742, 0.7751, 0.7844], ["O", 0.2313, 0.5545, 0.4721], ["Zr", 0.2006, 0.6927, 0.4167], ["O", 0.561, 0.8077, 0.7121], ["O", 0.3844, 0.3056, 0.6005], ["Zr", 0.626, 0.8322, 0.631], ["O", 0.0291, 0.1781, 0.7173], ["Sn", 0.5384, 0.1196, 0.5121], ["Sn", 0.5234, 0.8562, 0.3748], ["O", 0.7202, 0.8185, 0.896], ["O", 0.1254, 0.9784, 0.7662], ["Sn", 0.9001, 0.8332, 0.6844], ["Sn", 0.6989, 0.3946, 0.4069], ["O", 0.5463, 0.2194, 0.6634], ["Sn", 0.6442, 0.6482, 0.4079], ["O", 0.4085, 0.6607, 0.2453], ["O", 0.2739, 0.7706, 0.6851], ["Sn", 0.8934, 0.0223, 0.4024], ["Sn", 0.6051, 0.4449, 0.2871], ["O", 0.8462, 0.9027, 0.7441], ["Sn", 0.8521, 0.215, 0.4783], ["O", 0.9886, 0.6645, 0.4061], ["O", 0.4117, 0.7938, 0.438], ["Sn", 0.9743, 0.6434, 0.2642], ["O", 0.7942, 0.876, 0.2513], ["Sn", 0.0453, 0.8615, 0.3865], ["O", 0.0092, 0.7535, 0.6956], ["Sn", 0.3842, 0.0751, 0.3909], ["O", 0.5405, 0.9647, 0.6244], ["O", 0.3208, 0.243, 0.6972], ["O", 0.9521, 0.2292, 0.4102], ["O", 0.5682, 0.9596, 0.804], ["O", 0.8467, 0.8169, 0.4017], ["Sn", 0.564, 0.4567, 0.7969], ["O", 0.711, 0.5769, 0.9124], ["O", 0.6747, 0.2283, 0.5677], ["Zr", 0.3301, 0.8317, 0.6091], ["O", 0.735, 0.7453, 0.6467], ["O", 0.5243, 0.0358, 0.3682], ["O", 0.8754, 0.2034, 0.2991], ["O", 0.8464, 0.7688, 0.5247], ["H", 0.8286, 0.9718, 0.2544], ["H", 0.3508, 0.953, 0.2145], ["H", 0.9095, 0.8271, 0.2334], ["H", 0.7079, 0.3153, 0.2622], ["H", 0.6393, 0.1251, 0.8919], ["H", 0.5625, 0.528, 0.8917], ["H", 0.1696, 0.3721, 0.8543], ["H", 0.7503, 0.5196, 0.9127]]}, "definitions": "The barrier for holes is the channel's valence edge less the insulator's, and that for electrons is the insulator's conduction edge less the channel's. By our own rule, the glass's valence edge passes over one filled level for every 20 anions, which in oxides usually puts it 0.2 to 0.7 eV under the highest, and with nitrogen can put it further. Its conduction edge passes over up to as many empty levels that are spread over fewer than ten atoms.", "run_times": ["r²SCAN and HSE06 on the channel in our DFT code, 2 runs (3 to 12 atoms): 10 to 58 s each on 16 vCPUs (AMD EPYC).", "melt, quench and vibrations of the glass with PET-MAD, 6 runs (105 atoms): 1,659 to 2,196 s each on 4 vCPUs (AMD EPYC).", "r²SCAN relaxation of the glass in our DFT code, 6 runs (105 atoms): 96 to 334 s each on 16 vCPUs (AMD EPYC, Intel Xeon).", "levels of the glass in our DFT code, once with HSE06 and twice with dielectric-dependent PBE0, 6 runs (105 atoms): 301 to 720 s each on 16 vCPUs (AMD EPYC, Intel Xeon).", "melt and quench of the film with PET-MAD, 16 runs (147 atoms): 1,055 to 3,185 s each on 4 vCPUs (AMD EPYC, Intel Xeon).", "relaxation of the sheet on the film with PET-MAD and D3, 16 runs (183 atoms): 414 to 853 s each on 4 vCPUs (AMD EPYC).", "r²SCAN+rVV10 relaxation of the stack in our DFT code, 16 runs (183 atoms): 95 to 271 s each on 16 vCPUs (AMD EPYC, Intel Xeon)."]}